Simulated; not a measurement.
{"formula": "In2HfTeO8", "space_group": "Cmmm", "property": "effective masses", "method": {"name": "r²SCAN without spin–orbit coupling or phonons, as the bare bands' conductivity masses, averaged over each edge's carriers at 300 K", "program": "The DFT code and BoltzTraP2 26.3.1", "known_error": "In our tests against HSE06 with spin–orbit coupling, r²SCAN's mean masses were 8% off for the electrons of 12 semiconductors and 13% off for the holes of nine, which were mostly too light."}, "notes": ["A carrier's mass is the harmonic mean over directions.", "The distance to the next band is the least at one k-point, among the states within 0.1 eV of the edge.", "Coordinates of k are in the reciprocal axes of the conventional cell.", "The remaining notes are on the crystal's structure and ground state.", "The gap of an oxide of Zn, Cd, In or tetravalent Sn in r²SCAN is often half the real one."], "caution": "Some of these results are doubtful; see the notes after them.", "values": {"electron_mass_mₑ": 0.35, "electron_masses_by_direction_mₑ": {"along c": 0.3, "along a": 0.34, "along b": 0.44}, "electron_density_of_states_mass_mₑ": 0.35, "effective_density_of_conduction_states_at_300_K_per_cm3": 5.2e+18, "conduction_bottom_at": "Γ", "distance_to_the_next_conduction_band_eV": 2.66, "hole_mass_mₑ": 1.2, "hole_masses_by_direction_mₑ": {"along a": 0.57, "along c": 2.1, "along b": 5.1}, "hole_density_of_states_mass_mₑ": 3.4, "effective_density_of_valence_states_at_300_K_per_cm3": 1.5e+20, "valence_top_at": "Γ", "distance_to_the_next_valence_band_eV": 0.06}, "structure": {"cell": {"a": 6.725, "b": 6.937, "c": 6.439}, "sites": [["In", "4k", 0, 0, 0.2502], ["Hf", "2b", 0.5, 0, 0], ["Te", "2c", 0.5, 0, 0.5], ["O", "4g", 0.2008, 0, 0], ["O", "4h", 0.2139, 0, 0.5], ["O", "8n", 0, 0.3179, 0.2703]], "relaxed_in": "r²SCAN", "starting_structure": "a calculated one from the Alexandria database"}, "ground_state": {"method": "r²SCAN", "program": "dft", "energy_above_hull_meV_per_atom": 78, "magnetic_order": "none"}, "notes_on_the_results": {"notes": ["HSE06 puts the valence top at zone-boundary point k = (0, 0, 0.5), so the holes' masses may differ from these."]}, "run_times": {"this_property": ["r²SCAN single point with band energies (12 atoms, 72 k-points, bands at 75 k-points): 13 s on 4 vCPUs (AMD EPYC).", "r²SCAN single point with band energies, 5 runs (12 atoms, 72 k-points): from 7 s (bands at 207 k-points) to 14 s (bands at 320 k-points) on 16 vCPUs (AMD EPYC), summing to 50 s.", "BoltzTraP2, band interpolation and Boltzmann transport (12 atoms, 4 bands, 785 irreducible k-points): 31 s on 4 vCPUs (AMD EPYC).", "Together these used 16 vCPU-minutes."]}}